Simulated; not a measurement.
{"formula": "TiPd3", "space_group": "P6_3/mmc", "property": "relaxed structure and formation energy", "method": {"name": "r²SCAN", "program": "dft", "known_error": "On alloys and other crystals with few anions or none in our tests, it missed measured formation enthalpies by 0.05 eV per atom and volumes by 1.5% on average."}, "notes": ["A learned potential took the relaxation's first steps, and DFT finished it. No distortion of lower symmetry was looked for, except any that an order of spins or orbitals brings, so the crystal may be unstable against one.", "The hull is built from a list of measured and predicted phases of these elements, in the same method. Most of those were relaxed by a learned potential and then loosely by DFT, which in a few left the potential's cell as it was.", "In our tests the cohesive energies of 22 transition metals missed by 0.4 eV per atom on average, and a compound carries its elements' errors in proportion.", "The states at the Fermi level are averaged over about 0.1 eV.", "A label such as Ti1 counts that element's sites, in the structure's order.", "The relaxed crystal is itself among the listed phases, one from the Materials Project."], "values": {"formation_energy_eV_per_atom": -0.658, "energy_above_hull_meV_per_atom": 0, "cohesive_energy_eV_per_atom": 4.9, "band_gap_eV": 0.0, "states_at_fermi_level_per_eV_per_atom": 0.31, "unenhanced_sommerfeld_coefficient_mJ_per_K2_per_mol_of_atoms": 0.72, "density_g_per_cm3": 10.33, "volume_Å3_per_atom": 14.76, "magnetic_order": "none", "dimensions_of_bonding": 3, "is_polar": false, "nearest_neighbours_Å": {"Pd–Pd": 2.75, "Ti–Pd": 2.75}, "neighbours": {"Ti1": "12 Pd at 2.75 Å [cuboctahedron]", "Ti2": "12 Pd at 2.75 Å [anticuboctahedron]", "Pd1": "4 Ti at 2.75 Å and 8 Pd at 2.75 Å [cuboctahedron]", "Pd2": "8 Pd (6 at 2.75 and 2 at 2.76 Å) and 4 Ti at 2.75 Å [anticuboctahedron]"}, "shortest_distances_of_other_pairs_Å": {"Ti–Ti": 3.89}, "lowest_mixture_of_other_formulas": [{"formula": "Ti3Pd7", "space_group": "C2/m", "share_of_atoms": 0.625, "formation_energy_eV_per_atom": -0.626, "structure_is_from": "Alexandria"}, {"formula": "TiPd5", "space_group": "Cmmm", "share_of_atoms": 0.375, "formation_energy_eV_per_atom": -0.491, "structure_is_by_analogy": true}], "energy_above_that_mixture_meV_per_atom": -83}, "measured": ["The measured enthalpy of formation is −0.674 eV per atom, taken here to be of the form with space group P6_3/mmc (quoted by Surucu et al., Brazilian Journal of Physics, 2015).", "A measured enthalpy of formation is usually for about 298 K, and from the elements in their standard states. It includes zero-point motion and the heat that the compound and its elements take up from 0 K, which a calculated formation energy leaves out.", "Measured: formation enthalpy -260 kJ/mol (powder, direct synthesis calorimetry).", "Measured on TiPd3 (Pm-3m): volume 13.94 Å³/atom (diffraction)."], "structure": {"cell": {"a": 5.506, "c": 8.993}, "sites": [["Ti", "2a", 0, 0, 0], ["Ti", "2c", "1/3", "2/3", 0.25], ["Pd", "6g", 0.5, 0, 0], ["Pd", "6h", 0.8336, 0.6672, 0.25]], "relaxed_in": "r²SCAN", "before_relaxation": {"source": "a calculated one from the Materials Project", "space_group": "P6_3/mmc", "cell": {"a": 5.514, "c": 8.99}, "sites": [["Ti", "2a", 0, 0, 0], ["Ti", "2c", "1/3", "2/3", 0.25], ["Pd", "6g", 0.5, 0, 0], ["Pd", "6h", 0.8335, 0.667, 0.25]]}}, "notes_on_the_results": {"notes": ["The formation energy is relative to ω-Ti (lower in r²SCAN than its usual form) and fcc Pd (ferromagnetic in r²SCAN, unlike the real metal; the moments lower it by about 10 meV per atom).", "Another structure of this formula, one from the Materials Project in space group Pm-3m, lies 9 meV per atom above the crystal.", "No lower state came from starting with parallel spins."]}, "run_times": {"relaxation_and_ground_state": ["r²SCAN single point, 5 runs (16 atoms): from 15 s (196 k-points, light settings) to 88 s (196 k-points, spin-polarised, light settings) on 4 vCPUs (Intel Xeon), summing to 4.4 min.", "r²SCAN relaxation (16 atoms, 245 k-points, 4 steps): 47 s on 16 vCPUs (Intel Xeon).", "r²SCAN single point with band energies (16 atoms, 245 k-points, bands at 95 k-points): 36 s on 16 vCPUs (Intel Xeon).", "Together these used 40 vCPU-minutes."]}}